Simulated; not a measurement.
{"formula": "CoRhAs", "space_group": "Pnma", "property": "electric field gradients and quadrupole couplings", "method": {"name": "r²SCAN", "program": "dft", "known_error": "In our tests on 74 crystals, none a known magnet or with a U, 83 quadrupole couplings lay typically 10% from the measured ones, but small ones can be far off, and in four salts with nearly degenerate d orbitals Fe's Mössbauer splittings were mostly 1.6 to 3 times too large."}, "notes": ["The gradients are for atoms at rest. Vzz is the tensor's principal value of largest size. A coupling is the size of eQVzz/h, for the isotope's tabulated quadrupole moment Q (Stone, IAEA, INDC(NDS)-0833, 2021).", "The gradients are those of the magnetic state, whose order, uneven filling of the orbitals or slight distortion can give a site a gradient or an asymmetry that the structure's symmetry forbids. Where it makes a site's atoms differ, the largest is given. An NQR line leaves out the hyperfine field of that order, which would split it.", "The remaining notes are on the crystal's structure and ground state.", "A real form can lie above another if it is made at high pressure or temperature. DFT can also misrank two forms, as r²SCAN puts rutile above anatase, and hcp Co above bcc.", "r²SCAN puts the magnetic metals Cr, Fe and Co too low in energy beside many of their compounds, so one that has been made can seem unstable, most of all where that element is among its competing phases.", "r²SCAN can give a metal moments that are too large, or that the real one lacks, and can choose the wrong order."], "caution": "Some of these results are doubtful; see the notes after them.", "structure": {"cell": {"a": 5.992, "b": 3.74, "c": 6.924}, "sites": [["Co", "4c", 0.1396, 0.25, 0.0605], ["Rh", "4c", 0.036, 0.25, 0.6674], ["As", "4c", 0.2634, 0.25, 0.3731]], "relaxed_in": "r²SCAN", "starting_structure": "a measured one from the Crystallography Open Database"}, "values": {"sites": {"Co": {"Vzz_1e21_V_per_m2": -1.99, "asymmetry": 0.52, "isotope": "59Co", "quadrupole_coupling_size_MHz": 20.2, "highest_NQR_line_MHz": 4.2}, "Rh": {"Vzz_1e21_V_per_m2": 2.72, "asymmetry": 0.7}, "As": {"Vzz_1e21_V_per_m2": -5.0, "asymmetry": 0.08, "Vzz_axis": "at 18° to its shortest bond (to Co)", "isotope": "75As", "quadrupole_coupling_size_MHz": 37.6, "highest_NQR_line_MHz": 18.8}}}, "ground_state": {"method": "r²SCAN", "program": "dft", "energy_above_hull_meV_per_atom": 115, "magnetic_order": "ferromagnetic"}, "notes_on_the_results": {"notes": ["Among the atoms of As, Vzz lies along 2 different directions.", "By Löwdin's projections, As's p orbital along the axis of Vzz holds 1.23 electrons, and the two across it 1.20 each on average. These counts move charge from anions to cations, so they compare only between sites with like neighbours, and to about 0.03 electron. In our tests an imbalance of under 0.2 electron followed the gradient poorly.", "At Co and Rh, a coarser mesh of k-points may change the gradient by up to a quarter, or by 0.04 × 10²¹ V/m² where it is small.", "The remaining notes are on the crystal's structure and ground state.", "Another structure of this formula, one built by analogy with a form of NiRhAs, in space group P4/nmm, lies 6 meV per atom below the crystal."]}, "run_times": {"this_property": ["r²SCAN single point with electric field gradients, 2 runs (12 atoms, spin-polarised): 41 s (540 k-points) and 71 s (1,232 k-points) on 16 vCPUs (AMD EPYC).", "r²SCAN single point (12 atoms, 768 k-points, spin-polarised): 64 s on 16 vCPUs (AMD EPYC).", "Together these used 47 vCPU-minutes."]}}